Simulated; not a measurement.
{"formula": "Ca5Pt", "space_group": "C2/m", "property": "plasma frequency and Fermi velocity", "method": {"name": "r²SCAN", "program": "The DFT code and BoltzTraP2 26.3.1", "known_error": "In our tests on 28 metals, its plasma frequencies missed the measured ones by 13% in the median and were mostly too high, most of all in the magnets Fe and FeSn, at 1.7 and 2.6 times the measured."}, "notes": ["BoltzTraP2 interpolated the bands from 2008 irreducible k-points. The sums over the Fermi surface are at 300 K, without spin–orbit coupling. The plasma frequency is Drude's, unscreened. All electrons are taken to have one mean free path λ, which isn't calculated. Correlations that make electrons heavier are left out.", "These are the figures of the magnetic order that is given, and can change much with that order."], "caution": "The crystal's structure or ground state is in some doubt; see the notes after the results.", "structure": {"cell": {"a": 13.099, "b": 3.711, "c": 9.446, "beta": 114.2}, "sites": [["Ca", "2a", 0, 0, 0], ["Ca", "4i", 0.332, 0, 0.2271], ["Ca", "4i", 0.3826, 0, 0.6163], ["Pt", "2c", 0, 0, 0.5]], "relaxed_in": "r²SCAN", "starting_structure": "a calculated one from the Alexandria database"}, "values": {"plasma_frequency_eV": 2.96, "rms_fermi_velocity_1e5_m_per_s": 4.26, "resistivity_times_mean_free_path_1e-16_ohm_m2": 26.1, "lowest_plasma_frequency_eV": 2.54, "highest_plasma_frequency_eV": 3.35, "resistivity_times_mean_free_path_along_best_axis_1e-16_ohm_m2": 22.1, "resistivity_times_mean_free_path_along_worst_axis_1e-16_ohm_m2": 35.0, "spin_polarisation_of_current_percent": -8}, "ground_state": {"method": "r²SCAN", "program": "dft", "energy_above_hull_meV_per_atom": 96, "magnetic_order": "ferromagnetic", "kind_of_order_is_decided_in_this_method": false}, "notes_on_the_results": {"notes": ["The plasma frequency is 3.35 eV at 2° from [10−1], 2.92 along b and 2.54 at 22° from [101], with a root mean square of 2.96.", "The resistivity times λ is 22.1 × 10⁻¹⁶ Ω m² at 17° from a, 24.2 along b and 35.0 at 17° from the normal to the ab plane, with a harmonic mean of 26.1.", "The mean plasma frequency is 2.00 eV for the majority spin and 2.18 eV for the minority spin, which add in squares. In these sums the two spins have 0.31 and 0.33 states per eV and atom, with root-mean-square velocities of 4.13 and 4.38 × 10⁵ m/s. With one relaxation time, the current's spin polarisation is 8%, in favour of the minority spin.", "The remaining notes are on the crystal's structure and ground state.", "The crystal lies 96 meV per atom above another structure of this formula, one built by analogy with a form of Ca₅Ir, in space group Pnma.", "The magnetic order is undecided, since no order with opposed spins was tried. DFT often gives a metal weak moments that the real one lacks, so this one's may not be real.", "The moments vanish in a run with spin–orbit coupling, so the magnetic order that is given may exist only without it."]}, "run_times": {"this_property": ["r²SCAN single point with band energies, 8 runs (6 atoms, 432 k-points, spin-polarised): from 19 s to 63 s (both of those: bands at 320 k-points) on 16 vCPUs, summing to 6.5 min.", "BoltzTraP2, band interpolation and Boltzmann transport, 4 runs (6 atoms, 12 bands): from 4 s (111 irreducible k-points) to 19 s (2,008 irreducible k-points) on 4 vCPUs (AMD EPYC), summing to 35 s.", "Together these used 1.8 vCPU-hours."]}}